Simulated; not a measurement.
{"formula": "RbKSiSe3", "space_group": "C2/m", "property": "Bader charges", "method": {"name": "r²SCAN+rVV10, with Bader's analysis of the density", "program": "our DFT code", "known_error": "In our tests on over 100 crystals, our DFT code's and VASP's mean charges of an element differed by 0.01 e in the median, and by about 0.3 e at most, in perchlorates, where our DFT code's match a calculation with all the electrons."}, "notes": ["Sites are numbered by element in the order of the structure's list, and are given only where an element's atoms differ by 0.05 e or more.", "A Bader charge is not an oxidation state: in a salt it's usually smaller, and in an alloy it also counts how the atoms share the space.", "Our own script averages the atoms' charges, and gives any maximum of the density on a bond between two like atoms of a non-metal or metalloid to those atoms.", "The remaining notes are on the crystal's structure and ground state.", "The gap in r²SCAN+rVV10 is typically 20 to 30% too narrow, by our tests."], "values": {"mean_charges_e": {"Rb": 0.82, "K": 0.82, "Si": 2.23, "Se": -1.29}, "charges_of_unlike_sites_e": {"Se1": -1.24, "Se2": -1.31, "Se3": -1.32}, "mean_basin_volumes_Å3": {"Rb": 29.5, "K": 22.2, "Si": 8.6, "Se": 42.5}}, "structure": {"cell": {"a": 13.546, "b": 6.979, "c": 9.805, "beta": 125.83}, "sites": [["Rb", "4i", 0.1954, 0, 0.8186], ["K", "4i", 0.4152, 0, 0.6324], ["Si", "4i", 0.121, 0, 0.1864], ["Se", "4g", 0, 0.2483, 0], ["Se", "4i", 0.1164, 0, 0.4083], ["Se", "4i", 0.303, 0, 0.2348]], "relaxed_in": "r²SCAN+rVV10", "starting_structure": "a calculated one from the Open Quantum Materials Database"}, "ground_state": {"method": "r²SCAN+rVV10", "program": "our DFT code", "energy_above_hull_meV_per_atom": 0, "magnetic_order": "none"}, "run_times": {"this_property": ["Our DFT code, r²SCAN+rVV10 single point with Bader charges (12 atoms, 108 k-points): 15 s on 16 vCPUs (Intel Xeon)."]}}